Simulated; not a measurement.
{"formula": "K2SO4", "space_group": "Pnma", "property": "Seebeck coefficient against doping and temperature", "of": {"carriers": "electrons"}, "method": {"name": "Boltzmann equation at a constant relaxation time, on r²SCAN's bands with spin–orbit coupling", "program": "The DFT code and BoltzTraP2 26.3.1", "known_error": "In our only tests with gaps over 1 eV in r²SCAN, on three oxides and TiCoSb, whose gaps reach 2.2 eV, it fell short of all 14 measured coefficients, typically by a third. Our checks add no k-points between the lines that a note describes, so a value can occasionally be off by several times what they show, above all where many bands cross near an edge, as in a supercell."}, "notes": ["Each mass is that of one parabolic band with as many electrons and the same conductivity or Seebeck coefficient.", "The values without an axis are for grains of all orientations side by side.", "While one sign of carrier conducts, the coefficient depends on how the relaxation time changes with energy, and not on its length. The second set of values has scattering in proportion to the density of states, which in doped crystals missed measurements by more, nearly always falling short, and sometimes had the wrong sign.", "The highest power factor is sought among the dopings of 10¹⁷ to 10²¹ per cm³ that give the coefficient the carriers' own sign, and leave the Fermi level within 0.5 eV of the gap.", "Doping only moves the Fermi level in the static crystal's bands, which is crude at 10²¹ per cm³. Phonon drag and polarons are left out, and whether the crystal can be so doped or so heated isn't calculated.", "The remaining notes are on the crystal's structure and ground state.", "The gap in r²SCAN is typically 20 to 30% too narrow, by our tests."], "caution": "The crystal's structure or ground state is in some doubt; see the notes after the results.", "structure": {"cell": {"a": 7.459, "b": 5.74, "c": 10.038}, "sites": [["K", "4c", 0.0115, 0.25, 0.2013], ["K", "4c", 0.3295, 0.25, 0.9105], ["S", "4c", 0.2672, 0.25, 0.58], ["O", "4c", 0.2013, 0.25, 0.4399], ["O", "4c", 0.4652, 0.25, 0.5834], ["O", "8d", 0.1976, 0.0388, 0.6482]], "relaxed_in": "r²SCAN", "starting_structure": "a measured one from the Crystallography Open Database"}, "values": {"net_doping_per_cm3": [1e+18, 1e+19, 1e+20, 1e+21], "seebeck_coefficient_microvolt_per_K": {"300 K": [-408, -217, -71, null], "600 K": [-498, -302, -127, null], "900 K": [-551, -354, -170, null]}, "seebeck_coefficient_with_scattering_by_density_of_states_microvolt_per_K": {"300 K": [-364, -177, -47, null], "600 K": [-452, -258, -92, null], "900 K": [-504, -308, -128, null]}, "seebeck_coefficient_by_axis_microvolt_per_K": {"a": {"300 K": [null, null, -71, null], "600 K": [-498, -303, -127, null], "900 K": [-551, -354, -169, null]}, "b": {"300 K": [-409, -217, -70, null], "600 K": [-498, -302, -127, null], "900 K": [-551, -354, -169, null]}, "c": {"300 K": [null, null, -70, null], "600 K": [null, -302, -127, null], "900 K": [-552, -354, -170, null]}}, "conductivity_over_relaxation_time_1e18_per_ohm_m_s": {"300 K": [0.054, 0.54, 5.2, null], "600 K": [0.053, 0.53, 5.2, null], "900 K": [0.052, 0.52, 5.1, null]}, "conductivity_over_relaxation_time_by_axis_1e18_per_ohm_m_s": {"a": {"300 K": [null, null, 5.4, null], "600 K": [0.054, 0.54, 5.3, null], "900 K": [0.053, 0.53, 5.2, null]}, "b": {"300 K": [0.053, 0.53, 5.2, null], "600 K": [0.052, 0.52, 5.1, null], "900 K": [0.051, 0.51, 5.0, null]}, "c": {"300 K": [null, null, 5.2, null], "600 K": [null, 0.52, 5.1, null], "900 K": [0.051, 0.51, 5.0, null]}}, "fermi_level_above_the_conduction_band_bottom_eV": {"300 K": [-0.06, 0.01, 0.15, null], "600 K": [-0.17, -0.04, 0.13, null], "900 K": [-0.3, -0.12, 0.1, null]}, "conductivity_mass_in_electron_masses": {"300 K": [0.52, 0.52, 0.54, null], "600 K": [0.53, 0.53, 0.54, null], "900 K": [0.54, 0.54, 0.55, null]}, "seebeck_mass_in_electron_masses": {"300 K": [0.52, 0.52, 0.52, null], "600 K": [0.52, 0.52, 0.52, null], "900 K": [0.52, 0.52, 0.53, null]}, "highest_power_factor_over_relaxation_time_1e10_W_per_m_K2_s": {"300 K": 3.0, "600 K": 8.4, "900 K": 15}, "doping_at_that_power_factor_per_cm3": {"300 K": 3e+19, "600 K": 9e+19, "900 K": 2e+20}, "seebeck_coefficient_at_that_power_factor_microvolt_per_K": {"300 K": -128, "600 K": -134, "900 K": -133}, "gap_of_these_bands_eV": 6.29}, "ground_state": {"method": "r²SCAN", "program": "dft", "energy_above_hull_meV_per_atom": 0, "magnetic_order": "none"}, "notes_on_the_results": {"notes": ["The bands have a gap of 6.29 eV, against a gap of 6.29 eV without spin–orbit coupling.", "Within 0.3 eV of their bottom, the conduction bands have minima at Γ (one valley).", "The sums count the calculated bands' states within 1.2 eV of the band edges, with BoltzTraP2's limit on the Fermi function's argument (fd._FD_XMAX) set to 60. For the second set, our script finds the mean squared velocity at each energy in bins of 0.005 meV, on up to eight randomly shifted k-meshes.", "BoltzTraP2 interpolated the bands from 219 k-points that symmetry leaves distinct, and misses further points near the edges by about 1 meV. The crystal's lattice planes lie up to 10.0 Å apart, so each k-point near a band edge was put on a line of 12 across the zone, at right angles to those planes. As a check, the sums were repeated with lines of half as many, and with a Fourier series that is smoother from one line to the next, each time with other random shifts. That changes the given tables of Seebeck coefficients and conductivities by 5% or less, with a coefficient's size taken as at least 86 μV/K and at most 500. Any that it changes by over 5%, or doesn't give, is null, as is an axis's coefficient wherever its conductivity is. So is any mass or power factor that rests on one, or itself changes by over 10%, or whose best doping isn't settled.", "A Seebeck coefficient is also null where the Fermi level would lie over 0.5 eV beyond the gap, which wasn't calculated.", "The remaining notes are on the crystal's structure and ground state.", "Learned potentials relaxed some other structures of this formula and put them higher, and DFT didn't calculate them, so one may still be lower."]}, "run_times": {"this_property": ["r²SCAN+SOC single point with band energies, 3 runs (28 atoms, 24 k-points): from 24 s (bands at 24 k-points) to 55 s (bands at 52 k-points) on 16 vCPUs (AMD EPYC), summing to 1.8 min.", "r²SCAN+SOC single point with band energies (28 atoms, 24 k-points, bands at 144 k-points): 4.3 min on 16 vCPUs (Intel Xeon).", "BoltzTraP2, band interpolation and Boltzmann transport, 3 runs (28 atoms, 14 bands): from 15 s (219 irreducible k-points) to 18 s (151 irreducible k-points) on 4 vCPUs (Intel Xeon), summing to 49 s.", "BoltzTraP2, band interpolation and search for valleys (28 atoms, 14 bands, 81 irreducible k-points): 2 s on 4 vCPUs (Intel Xeon).", "Together these used 1.7 vCPU-hours."]}}